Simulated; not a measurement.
{"formula": "CoP2O7", "space_group": "P2_1", "property": "piezoelectric response", "method": {"name": "PBEsol+U (U = 3.32 eV on Co), from the Berry phases and stresses of strained cells, the Born charges and the vibrations at Γ, at 0 K, in its magnetic order", "program": "dft", "known_error": "In our tests of r²SCAN on three crystals like wurtzite, d₃₃ was 2 to 20% from the measured one, and a soft crystal's coefficients, or those whose electrons' and atoms' parts largely cancel, can be much further off; none of those tests was on a magnet or was in PBEsol+U."}, "notes": ["The coefficients are the independent ones of one domain, in Voigt's notation, with x along a and y in the plane of a and b. e is for a held strain, and d for a free crystal. Both change sign in the inverted crystal.", "The remaining notes are on the crystal's structure and ground state.", "In our tests on oxides, the gap in r²SCAN with a U missed measured ones by 0.5 eV on average, and was about as often too wide as too narrow.", "r²SCAN+U can choose the wrong magnetic order, or give one to a crystal that really has none."], "caution": "Some of these results are doubtful; see the notes after them.", "structure": {"cell": {"a": 4.92, "b": 8.197, "c": 6.795, "beta": 105.22}, "sites": [["Co", "2a", 0.2171, 0, 0.2252], ["P", "2a", 0.25, 0.7365, 0.6111], ["P", "2a", 0.3701, 0.3145, 0.9999], ["O", "2a", 0.0117, 0.67, 0.6921], ["O", "2a", 0.1309, 0.4367, 0.9707], ["O", "2a", 0.139, 0.837, 0.4238], ["O", "2a", 0.282, 0.139, 0.0019], ["O", "2a", 0.43, 0.8578, 0.7802], ["O", "2a", 0.4394, 0.5947, 0.5845], ["O", "2a", 0.4676, 0.8396, 0.1605]], "relaxed_in": "r²SCAN+U (U = 2.3 eV on Co)", "starting_structure": "a calculated one from the Alexandria database"}, "values": {"largest_longitudinal_e_C_per_m2": null, "largest_longitudinal_d_pC_per_N": null, "largest_shear_d_pC_per_N": null, "size_of_hydrostatic_d_pC_per_N": null, "largest_longitudinal_g_mV_m_per_N": null, "largest_thickness_coupling_k2_percent": null, "largest_shear_thickness_coupling_k2_percent": null, "largest_clamped_film_e31f_C_per_m2": null, "largest_harvesting_figure_GPa": null, "e_C_per_m2": null, "d_pC_per_N": null}, "ground_state": {"method": "r²SCAN+U", "program": "dft", "energy_above_hull_meV_per_atom": 130, "magnetic_order": "antiferromagnetic", "kind_of_order_is_decided_in_this_method": false}, "notes_on_the_results": {"notes": ["Those differ slightly, which adds to the error of any difference between the runs, and can by itself fail a check.", "In r²SCAN+U the gap is under 0.3 eV, so the crystal was relaxed again in PBEsol+U, with a U of 3.32 eV on Co. These results are for that crystal, and the structure that is given is the one from which it began. The new cell is 0.6% smaller, and its gap on the k-mesh is 0.06 eV. Part of any difference from a crystal whose values are in another functional is then the functional's.", "The numbers that follow are only as calculated, and are too unsure to count as results. In PBEsol+U the gap is only 0.05 eV, under our limit of 0.1 eV, below which the response to a field may not be converged.", "Piezoelectric stress coefficients, with x along a and y in the plane of a and b: e₁₄ = 0.16, e₁₆ = −0.31, e₂₁ = −2.17, e₂₂ = −3.02, e₂₃ = −1.99, e₂₅ = 0.74, e₃₄ = −1.07 and e₃₆ = 0.55 C/m². Strain coefficients, for a free crystal, as calculated but too unsure to count: d₁₄ = 4.0, d₁₆ = −10.2, d₂₁ = −16.2, d₂₂ = −29.0, d₂₃ = −24.2, d₂₅ = 39.4, d₃₄ = −27.3 and d₃₆ = 17.7 pC/N.", "Elastic constants, with the atoms free and no field: C₁₁ = 87.9, C₁₂ = 20.5, C₁₃ = 10.4, C₂₂ = 66.5, C₂₃ = 25.2, C₃₃ = 50.8, C₄₄ = 39.0, C₅₅ = 19.1, C₆₆ = 30.0, C₁₅ = 2.5, C₂₅ = −3.8, C₃₅ = 3.6 and C₄₆ = −0.7 GPa.", "The longitudinal e is largest in size along (x, y, z) = (−0.22, 0.91, 0.35), at −3.07 C/m². Of that, −0.57 comes from the electrons with the atoms held, and −2.50 from the atoms' shifts.", "A plate's most nearly longitudinal thickness vibration has a coupling k² of up to 15.2%, with the plate's normal along (x, y, z) = (−0.44, 0.75, 0.50). Along it, the static permittivity with the cell held is 67.4, and the stiffness against stretching is 79 GPa. A shear thickness vibration's k² is up to 8.9%, with the normal along (x, y, z) = (−0.50, 0.00, 0.87). Its motion is along (x, y, z) = (0.00, 1.00, 0.00), with an e of 1.19 C/m² in size and a stiffness at zero field of 37.3 GPa. The static permittivity along that normal is 44.1.", "In a film that its substrate holds in the plane, the transverse coefficient e₃₁,f, which is the charge on its faces for a stretch in the plane, is up to 1.66 C/m² in size, with the film's normal along (x, y, z) = (0.39, 0.91, 0.14). With that normal, e₃₁,f is −1.66 C/m² for a stretch along (x, y, z) = (0.81, −0.27, −0.52), against −0.61 for one across that. Of the −1.66, −0.72 comes from the electrons with the atoms held, and −0.94 from the atoms' shifts, to which the vibration at 385 cm⁻¹ (75% O and 22% P, by kinetic energy) gives −0.63. The harvesting figure e₃₁,f²/ε is up to 4.9 GPa, with the normal along (x, y, z) = (0.66, 0.56, 0.50), where e₃₁,f is 1.43 C/m² in size and the film's relative permittivity is 47.7.", "In size, the largest longitudinal d is 35.9 pC/N, along (x, y, z) = (−0.37, 0.75, 0.55). The largest voltage coefficient g of a plate with electrodes on its faces, which is d over the free crystal's permittivity, both along its normal, is 56.3 mV m/N, along (x, y, z) = (−0.60, 0.53, 0.60). The largest shear coefficient of any cut is 40.2 pC/N in size, with the field along b, and the shear in the plane normal to the field. The hydrostatic coefficient, which is the polarisation that an equal pressure on all sides gives, is 69.4 pC/N in size. The least principal strain coefficient for a field along the polar axis is too unsure to count as a result, since a small error in the forces would change it by more than a quarter. The smaller entries of d are as uncertain, though the largest is firm.", "Those oversensitive figures came out as follows: the least principal strain coefficient 0.1 pC/N.", "The remaining notes are on the crystal's structure and ground state.", "Another structure of this formula, one from the Materials Project in space group P-1, lies 8 meV per atom below the crystal.", "Against the structure on which the magnetic orders were first compared, the lowest one's relaxation strains the crystal by up to 1.4% and shifts atoms by up to 0.07 Å."]}, "run_times": {"this_property": ["PBEsol+U single point, 4 runs (20 atoms, spin-polarised): from 21 s (20 k-points, light settings) to 54 s (40 k-points) on 4 vCPUs (Intel Xeon), summing to 2.5 min.", "PBEsol+U single point (20 atoms, 352 k-points, spin-polarised): 2.8 min on 16 vCPUs (Intel Xeon).", "PBEsol+U search for the lowest filling of the orbitals, 2 runs (20 atoms, 12 k-points, spin-polarised, light settings): 40 s to 2.5 min each on 4 vCPUs (Intel Xeon).", "PBEsol+U relaxation, 2 runs (20 atoms, spin-polarised): 34 s (144 k-points, 3 steps) and 46 s (72 k-points, 11 steps) on 16 vCPUs (AMD EPYC).", "PBEsol+U single point with band energies, 2 runs (20 atoms, 352 k-points, spin-polarised): 59 s (bands at 58 k-points) and 2.5 min (bands at 390 k-points) on 16 vCPUs.", "PBEsol+U DFPT Γ-point phonons, permittivity and Born charges with their ground state (20 atoms, 144 k-points, spin-polarised): 3.7 h on 32 vCPUs (Intel Xeon).", "PBEsol+U DFPT permittivity and Born charges with their ground state (20 atoms, 576 k-points, spin-polarised): 4.4 h on 32 vCPUs (Intel Xeon).", "PBEsol+U single point with Berry-phase polarisation, 8 runs (20 atoms, 378 k-points, spin-polarised): 7.1 to 13 min each on 16 vCPUs (Intel Xeon), summing to 80 min.", "PBEsol+U single point with Berry-phase polarisation (20 atoms, 378 k-points, spin-polarised): 1.9 min on 16 vCPUs (Intel Xeon).", "Together these used 283 vCPU-hours."]}}